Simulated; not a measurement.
{"formula": "Cs3NbTeS3", "space_group": "R3m", "property": "band gap", "method": {"name": "HSE06, without phonons or spin–orbit coupling, but for the values that name the coupling", "program": "dft", "known_error": "In our tests on 150 semiconductors to which it gave 1 to 4 eV, HSE06 missed the measured gap by 0.3 eV on average, and was up to about 1 eV too narrow in ionic ones."}, "notes": ["The change that spin–orbit coupling makes to the gap is from HSE06 made self-consistent with it.", "In our tests on 16 gaps under 4 eV, HSE06 with the coupling was 0.2 eV narrower than measured on average, and it can be 1 eV narrower in an ionic crystal.", "Coordinates of k are in the reciprocal axes of the conventional cell."], "structure": {"cell": {"a": 11.181, "c": 8.512}, "sites": [["Cs", "9b", 0.1437, 0.8563, 0], ["Nb", "3a", 0, 0, 0.6184], ["Te", "3a", 0, 0, 0.3032], ["S", "9b", 0.2234, 0.7766, 0.3762]], "relaxed_in": "r²SCAN+rVV10", "starting_structure": "a calculated one from the Open Quantum Materials Database"}, "values": {"band_gap_eV": 3.07, "gap_type": "indirect, but nearly direct", "valence_top_at": "Γ", "conduction_bottom_at": "zone-boundary point k = (0, 1, 0.5)", "least_direct_gap_eV": 3.09, "least_direct_gap_at": "zone-boundary point k = (0, 1, 0.5)", "band_gap_with_spin_orbit_eV": 2.91, "gap_type_with_spin_orbit": "direct, or nearly so", "least_direct_gap_with_spin_orbit_eV": 2.91}, "ground_state": {"method": "r²SCAN+rVV10", "program": "dft", "energy_above_hull_meV_per_atom": 53, "band_gap_eV": 2.53, "band_gap_with_spin_orbit_eV": 2.38, "magnetic_order": "none"}, "run_times": {"this_property": ["HSE06 single point with band energies, 2 runs (8 atoms): 17 s (28 k-points, bands at 3 k-points) and 17 s (3×3×3 k-mesh, bands at 2 k-points) on 16 vCPUs (Intel Xeon).", "HSE06+SOC single point with band energies (8 atoms, 3×3×3 k-mesh, bands at 2 k-points): 91 s on 16 vCPUs (Intel Xeon).", "Together these used 33 vCPU-minutes."]}}